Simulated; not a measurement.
{"formula": "SnF4", "space_group": "I4/mmm", "property": "relaxed structure and ground state", "method": {"name": "optB88-vdW", "program": "VASP 6.6.1", "in_general": "The crystal is relaxed with density functional theory in VASP, a plane-wave PAW code, using optB88-vdW, a nonlocal van der Waals functional, with spin. DFT starts from a learned potential's guess (PET-MAD or PET-OMat) where that lies near the starting structure, and from the starting structure too where the guess goes far. A few collinear magnetic orders are tried wherever a moment survives, and the relaxation keeps the starting symmetry unless such an order lowers it. All this is at 0 K, for perfectly ordered crystals, without zero-point energy, spin–orbit coupling or a Hubbard U. VASP gives the energies, forces and stresses, and our own optimiser moves the atoms and the cell, with the stress corrected for the finite cutoff."}, "values": {"volume_Å3_per_atom": 13.38, "density_g_per_cm3": 4.83, "formation_energy_eV_per_atom": -2.503, "band_gap_eV": 3.17, "least_direct_gap_eV": 3.37, "magnetic_order": "none"}, "structure": {"cell": {"a": 4.123, "c": 7.87}, "sites": [["Sn", "2a", 0, 0, 0], ["F", "4c", 0, 0.5, 0], ["F", "4e", 0, 0, 0.2422]], "relaxed_in": "optB88-vdW", "starting_structure": "a measured one from the Crystallography Open Database", "before_relaxation": {"space_group": "I4/mmm", "cell": {"a": 4.05, "c": 7.93}, "sites": [["Sn", "2a", 0, 0, 0], ["F", "4c", 0, 0.5, 0], ["F", "4e", 0, 0, 0.237]]}}, "measured": ["Measured at an unlisted temperature: a = 4.050 Å and c = 7.930 Å (Naturwissenschaften 49, 254, 1962; COD 1528582). The relaxed volume is 2.9% larger. In the measured cell, the relaxed fractional coordinates put every atom within 0.05 Å of its measured place."], "notes_on_the_results": {"notes": ["Relaxed SnF₄: space group I4/mmm, 5 atoms in the primitive cell, 13.38 Å³ per atom, 4.83 g/cm³", "Neighbours: Sn has 6 F (2 at 1.91 and 4 at 2.06 Å) [SnF₆ octahedron]. F1 has 2 Sn at 2.06 Å (180° apart). F2 has 1 Sn at 1.91 Å.", "The strongest bonds, judged by their lengths, form layers, and the shortest contact between those is F–F at 2.89 Å.", "Formation energy: −2.503 eV per atom, from grey Sn (space group Fd-3m) and F₂ molecules.", "Magnetism: no moments survive from a start with parallel spins.", "Band gap (optB88-vdW): 3.17 eV, indirect, from the zone-boundary point k = (0.5, 0.5, 0) to Γ. The least direct gap is 3.37 eV, at Γ. Here k is in the reciprocal axes of the conventional cell."]}, "run_times": {"this_calculation": ["VASP, optB88-vdW single point (5 atoms, 75 k-points, spin-polarised, light settings): 17 s on 16 vCPUs (AMD EPYC).", "The learned potential PET-OMat, finite-difference Hessian to precondition DFT's relaxation, 2 runs (5 atoms): 6 to 7 s each on 4 vCPUs (AMD EPYC).", "VASP, optB88-vdW relaxation, 2 runs (5 atoms, 3 steps): 48 s (75 k-points) and 54 s (7×7×7 k-mesh) on 16 vCPUs (AMD EPYC).", "VASP, optB88-vdW single point with band energies (5 atoms, 128 k-points, bands at 98 k-points): 39 s on 16 vCPUs (Intel Xeon).", "Together these used 43 vCPU-minutes."]}}